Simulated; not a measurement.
{"formula": "NdCrO4", "space_group": "I4_1/amd", "property": "orbital make-up of the electronic states", "method": {"name": "r²SCAN+U (U = 1 eV on Cr), with Löwdin's projections of the states", "program": "our DFT code", "known_error": "In our tests on eleven compounds of Cr to Ni, VASP's U, which acts on other orbitals than our DFT code's, gave the d states 1 to 9 points more of the valence edge, in one made the lowest empty state another band's, and moved the d states' centre up by up to 0.4 eV and the anion's p down by up to 0.6 in the five where those were compared, while another choice of orbitals often changes a share by 10 to 60% of itself."}, "notes": ["Our DFT code projects the states on free atoms' orbitals, made orthogonal by Löwdin's method, and our own script averages over energy, so counts and shares are approximate.", "A shell's centre is the mean energy of the middle 80% of its filled states, over all its element's atoms, and its marks are the means around their 10% and 90% points. Its count includes its share of the bonds, so a formally empty shell has one too.", "What a shell has below the lowest energy that is counted, as in the 2s bands of N, O and F, is left out, so its count can be short.", "Energies are from the valence-band top, and states are counted down to −12 eV. A shell may have gaps between its marks, so its centre is a mean and needn't be a level. Weight in a distant band can pull a mark far out, and the centre too.", "The U lowers the filled states of the shell that it acts on and raises the empty ones, so these figures depend on its size.", "The shares of the highest filled and the lowest empty state are means over any states that are degenerate with them. Those within 0.3 eV can differ, since a flatter band nearby can outweigh that state.", "The rest of the states lies in shells that aren't named, such as most elements' outer s, or in no orbital, as between the atoms. Most metals' empty p shells aren't projected on, so their neighbours' counts and shares take in part of that weight.", "The d shell of Nd is wide enough to take in part of the neighbours' states, so its weight in the filled states can be too high.", "The remaining notes are on the crystal's structure and ground state.", "Nd is calculated as trivalent, with its 4f electrons held in the core, so their moment and levels are left out. Its PAW file is pslibrary's, regenerated with an added f projector that was set by agreement with VASP.", "r²SCAN+U can choose the wrong magnetic order, or give one to a crystal that really has none."], "caution": "The crystal's structure or ground state is in some doubt; see the notes after the results.", "structure": {"origin_choice": 2, "cell": {"a": 7.327, "c": 6.408}, "sites": [["Nd", "4a", 0, 0.75, 0.125], ["Cr", "4b", 0, 0.25, 0.375], ["O", "16h", 0, 0.073, 0.2041]], "relaxed_in": "r²SCAN+U (U = 1 eV on Cr)", "starting_structure": "a measured one from the Crystallography Open Database"}, "values": {"filled_shells": {"Nd 5d": {"electrons_per_atom": 1.1, "centre_eV": -4.65, "lower_mark_eV": -6.0, "upper_mark_eV": -2.7}, "Cr 3d": {"electrons_per_atom": 3.9, "centre_eV": -5.08, "lower_mark_eV": -6.0, "upper_mark_eV": -1.6}, "O 2p": {"electrons_per_atom": 4.8, "centre_eV": -4.06, "lower_mark_eV": -5.8, "upper_mark_eV": -2.5}}, "shares_within_0.3_eV_of_the_valence_band_top_percent": {"O 2p": 49, "Cr 3d": 44, "Nd 5d": 4, "the rest": 4}, "shares_within_0.3_eV_of_the_conduction_band_bottom_percent": {"Cr 3d": 58, "O 2p": 34, "Nd 5d": 4, "the rest": 5}, "shares_of_the_highest_filled_state_percent": {"O 2p": 52, "Cr 3d": 43, "Nd 5d": 1, "the rest": 3}, "shares_of_the_lowest_empty_state_percent": {"Cr 3d": 61, "O 2p": 28, "Nd 5d": 4, "the rest": 7}}, "ground_state": {"method": "r²SCAN+U", "program": "our DFT code", "energy_above_hull_meV_per_atom": 0, "magnetic_order_without_4f_moments": "antiferromagnetic"}, "notes_on_the_results": {"notes": ["The remaining notes are on the crystal's structure and ground state.", "The electrons with a U may settle in several states, and this is the lowest that a search found in this cell.", "In our tests on oxides of tetravalent or pentavalent Cr, so narrow a gap in r²SCAN with a U was typically a quarter of HSE06's. So it may be several times too narrow, though the only one that we could set against measurement was too wide."]}, "run_times": {"this_property": ["Our DFT code, r²SCAN+U single point with density of states (12 atoms, 6×6×6 k-mesh, 12×12×12 k-mesh for the density of states, spin-polarised): 51 s on 16 vCPUs (AMD EPYC)."]}}